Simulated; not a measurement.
{"formula": "Na2MgPuTe4", "space_group": "P2/m", "property": "relaxed structure and formation energy", "method": {"name": "r²SCAN+rVV10", "program": "dft", "known_error": "On compounds of Pa to Cm in our tests, with or without rVV10, it missed over 50 measured formation enthalpies by 0.07 to 0.08 eV per atom and 147 volumes by 2.2% on average."}, "notes": ["A learned potential took the relaxation's first steps, and DFT finished it. No distortion of lower symmetry was looked for, except any that an order of spins or orbitals brings, so the crystal may be unstable against one.", "The values with spin–orbit coupling rest on a further run, with no atom moved and the spins started along c. All the others leave it out. With Pa to Cm we haven't tested the coupling's effect on the formation energy against measurement, and it can differ much between functionals and between programs.", "The hull is built from a list of measured and predicted phases of these elements, in the same method. Most of those were relaxed by a learned potential and then loosely by DFT, which in a few left the potential's cell as it was.", "In our tests the cohesive energies of Th to Cm missed by up to 1 eV per atom.", "The density takes Pu's mass number as 244.", "A label such as Na1 counts that element's sites, in the structure's order.", "The formation energy is relative to bcc Na, hcp Mg, distorted δ-Pu (not its usual form, antiferromagnetic in r²SCAN+rVV10, unlike the real metal) and trigonal Te.", "Our list of phases has no other structure of this formula, so none was compared.", "A partly filled 5f shell has several states in r²SCAN, and a calculation can end in one that is up to 0.1 eV per atom above the lowest, with another gap and another ranking of the magnetic orders.", "The moments on plutonium are the spins alone, without the orbital moment, which opposes the spin and is usually as large or larger. The real moments on plutonium, and their order, may be quite different, or they may vanish. With five 5f electrons plutonium's real moment is about 1 μB at most, and with six it is zero, so a larger spin here doesn't mean a larger real moment.", "Plutonium has no stable isotope, so this crystal is radioactive.", "Its gap is called direct or indirect in the zone of the magnetic cell, which is twice as large as the crystal's primitive cell and folds its bands.", "r²SCAN+rVV10 can choose the wrong magnetic order, or give one to a crystal that really has none."], "caution": "Some of these results are doubtful; see the notes after them.", "values": {"formation_energy_eV_per_atom": -1.116, "energy_above_hull_meV_per_atom": 43, "cohesive_energy_eV_per_atom": 3.34, "band_gap_eV": 0.43, "gap_is_direct": false, "least_direct_gap_eV": 0.53, "density_g_per_cm3": 5.66, "volume_Å3_per_atom": 30.23, "magnetic_order": "antiferromagnetic", "kind_of_order_is_decided_in_this_method": true, "net_moment_μB_per_formula_unit": 0.0, "formation_energy_with_spin_orbit_eV_per_atom": -1.119, "band_gap_with_spin_orbit_eV": 0.4, "dimensions_of_bonding": 3, "is_polar": false, "nearest_neighbours_Å": {"Mg–Te": 3.0, "Pu–Te": 3.02, "Na–Te": 3.18}, "neighbours": {"Na1": "6 Te (4 at 3.18 and 2 at 3.19 Å) [NaTe₆ octahedron, angles 84 to 96°]", "Na2": "6 Te (2 at 3.20 and 4 at 3.24 Å) [NaTe₆ octahedron, angles 85 to 95°]", "Mg": "6 Te (2 at 3.00 and 4 at 3.01 Å) [MgTe₆ octahedron, angles 86 to 94°]", "Pu": "6 Te (2 at 3.02 and 4 at 3.07 Å) [PuTe₆ octahedron]", "Te1": "2 Mg at 3.01 Å, 1 Pu at 3.02 Å and 3 Na (1 at 3.19 and 2 at 3.24 Å)", "Te2": "1 Mg at 3.00 Å, 2 Pu at 3.07 Å and 3 Na (2 at 3.18 and 1 at 3.20 Å)"}, "lowest_mixture_of_other_formulas": [{"formula": "NaPuTe2", "space_group": "R-3m", "share_of_atoms": 0.5, "formation_energy_eV_per_atom": -1.364, "structure_is_from": "Alexandria"}, {"formula": "Na2Mg2Te3", "space_group": "C2/c", "share_of_atoms": 0.375, "formation_energy_eV_per_atom": -1.078, "structure_is_by_analogy": true}, {"formula": "NaTe3", "space_group": "P-3c1", "share_of_atoms": 0.071, "formation_energy_eV_per_atom": -0.471, "structure_is_from": "the Materials Project"}, {"formula": "MgTe2", "space_group": "Pa-3", "share_of_atoms": 0.054, "formation_energy_eV_per_atom": -0.716, "structure_is_from": "the Materials Project"}], "energy_above_that_mixture_meV_per_atom": 43}, "structure": {"cell": {"a": 7.433, "b": 4.39, "c": 7.826, "beta": 108.75}, "sites": [["Na", "1a", 0, 0, 0], ["Na", "1e", 0.5, 0.5, 0], ["Mg", "1f", 0, 0.5, 0.5], ["Pu", "1g", 0.5, 0, 0.5], ["Te", "2m", 0.2378, 0, 0.7262], ["Te", "2n", 0.2503, 0.5, 0.2661]], "relaxed_in": "r²SCAN+rVV10", "before_relaxation": {"source": "a calculated one from the Alexandria database", "space_group": "P2/m", "cell": {"a": 7.541, "b": 4.416, "c": 7.922, "beta": 109.11}, "sites": [["Na", "1a", 0, 0, 0], ["Na", "1e", 0.5, 0.5, 0], ["Mg", "1f", 0, 0.5, 0.5], ["Pu", "1g", 0.5, 0, 0.5], ["Te", "2m", 0.2348, 0, 0.7202], ["Te", "2n", 0.2551, 0.5, 0.2688]]}}, "notes_on_the_results": {"notes": ["Through its 6 Te, Na1 shares edges with 6 Na, 4 Mg and 2 Pu, and corners with 6 Pu. Through its 6 Te, Na2 shares edges with 6 Na, 2 Mg and 4 Pu, and corners with 6 Mg. Through its 6 Te, Mg shares edges with 6 Na, 2 Mg and 4 Pu, and corners with 6 Na. Through its 6 Te, Pu shares edges with 6 Na, 4 Mg and 2 Pu, and corners with 6 Na.", "Spin–orbit coupling changes the gap by at most a third, and on average narrows the direct gaps by under a third of the least one, so the bands are taken not to be inverted by it.", "In r²SCAN+rVV10, a gap as narrow as this crystal's is often half the real one, or less."]}, "run_times": {"relaxation_and_ground_state": ["The learned potential PET-OMat, first guess at the structure, which DFT may not use (8 atoms): 14 s on 4 vCPUs (Intel Xeon).", "r²SCAN+rVV10 single point, 5 runs (8 atoms, spin-polarised): from 88 s (36 k-points) to 3.8 min (96 k-points, light settings) on 4 vCPUs (Intel Xeon), summing to 14 min.", "r²SCAN+rVV10 single point, 10 runs (spin-polarised): from 30 s (16 atoms, 40 k-points, light settings) to 86 s (8 atoms, 192 k-points) on 16 vCPUs (Intel Xeon), summing to 8.5 min.", "r²SCAN+rVV10 relaxation, 2 runs (spin-polarised): 2.8 min (8 atoms, 80 k-points, 6 steps) and 2.9 min (16 atoms, 40 k-points, 5 steps) on 16 vCPUs (Intel Xeon).", "r²SCAN+rVV10 single point with band energies, 5 runs (16 atoms, spin-polarised): from 54 s (90 k-points, bands at 10 k-points) to 2.6 min (90 k-points, bands at 103 k-points) on 16 vCPUs (Intel Xeon), summing to 7.3 min.", "r²SCAN+rVV10+SOC single point with band energies, 2 runs (16 atoms, 36 k-points): 8.5 min (bands at 15 k-points) and 45 min (with a search for the band edges over many further k-points) on 16 vCPUs (Intel Xeon).", "Together these used 21 vCPU-hours."]}}